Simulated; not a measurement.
{"film": "amorphous GeSe", "gas": "N₂", "method": "Plane-wave PAW DFT in VASP 6.6.1, at Γ, in fixed periodic cells with one neutral molecule or atom of the gas. The learned potential PET-MAD-S 1.6, with D3, proposed the sites and paths, and chose the optimiser's steps. Any structure here was then relaxed on r²SCAN+rVV10's own forces, with a cutoff of 400 eV and VASP's standard PAW datasets for most non-metals. Those settings also gave the vibrations, and leave multiple bonds such as N₂'s about 1% too long. Energies are single points at those structures, with more accurate datasets and a cutoff of 600 eV, in r²SCAN+rVV10, rev-vdW-DF2, PBE0-D3(BJ) and r²SCAN. The last lacks long-range dispersion, and any of them may prefer another site or path than the first's. Spin is assumed to be absent. Energies have no zero-point or thermal term, unless they say so.", "cells": "The film is modelled by 6 periodic cells, with no surface, which were chosen from 10 for a low energy and a wide gap. First a learned NEP potential quenched them from the melt at a median of about 0.5 K/ps under 0.3 GPa, and the learned PET-MAD-S 1.6 annealed those. r²SCAN, in an earlier build of our DFT code, then aged each by keeping whichever of over 100 local disturbances lowered it, and r²SCAN+rVV10 relaxed it to zero stress. This case tried 5 of them, with their atoms relaxed again in VASP.", "check_against_measurements": "This case has no verdict of its own. r²SCAN+rVV10's medians, with zero-point energy, were compared with measurements by marks that were set beforehand. Plain, melt-quenched amorphous SiO₂ passes, against silica glass. For He, Ne, H₂, O₂, Ar and N₂ the barriers to diffusion are off by 0.11 eV (14%) on average, and the permeabilities, at 200 to 1,000 °C, by a factor of 5. With Kr too, the permeabilities' activation energies are off by 0.16 eV (19%). Ar's barriers are too high, and O₂'s and N₂'s too low. SiO₂ of ordinary density that was built by bond switching is too open: its permeabilities are about 30 times too high, and their activation energies just miss their mark of 25%. A looser set of four barriers to diffusion, whose real films may differ from these cells, is off by 44%, and misses its mark of 35%. He's in amorphous ZrSiO₄ is within 1%, and water's is too low by under 10% in SiO₂ and by about a quarter in porous SiCOH, but H₂'s in hydrogenated carbon is six times too high. Against membranes that probably have pores or defects, with no mark, the activation energies of He and H₂ in SiC:H are six to eight times too high, and in the most methylated SiCOH, He's is about 20% too high and CO₂'s a third of the measured one. So a deposited film may pass a gas far more easily than these cells do.", "known_errors": "These are of the barrier to permeation in r²SCAN+rVV10, with percentages of the values' mean size. A case's cells scatter by 0.42 eV (37%) on average, as a standard deviation, so a median of five is itself rough. In cells of 22 films, nearly all of light elements, eight k-points or single points in a second code (our DFT code) each moved it by under 0.01 eV (under 1%) on average. Relaxing at the final settings moved it by 0.02 eV (1%), mostly through one cell that fell by a fifth. In the learned potential, eight copies of the cell with one molecule lowered it by 0.04 eV (3%) on average, and by up to 0.12 eV, in the 20 that converged. A harder search from another seed gave the same value, to 0.03 eV, in 24 of 28 cells, a lower one in two, a higher one in one, and no path in one. ", "film_alone": {"atoms_in_a_cell": {"Ge": 52, "Se": 52}, "density_g_per_cm3": 4.74, "median_gap_at_Γ_eV": {"r²SCAN+rVV10": 0.9, "rev-vdW-DF2": 0.73, "PBE0-D3(BJ)": 1.92, "r²SCAN": 0.91}}, "definitions": "A cell's path is the lowest that was found on which the gas can go on without end, in any one direction, through the periodic film. A window is a narrow place between two voids, and a top is a maximum of the energy along a path. The barrier to permeation is the highest top's energy minus the free gas's, and is negative where the whole path lies below that. The barrier to diffusion is that top's energy minus the cell's lowest site's, for a gas that has come to equilibrium among the sites. The gas has to stay whole, with no new covalent bond, though it may bind to a metal's ion, and H₂O, NH₃, HF and H₂ to any cation. Nothing here includes pinholes, cracks, grain boundaries, pores wider than a cell or transport after a reaction, any of which can carry far more in a real film. The potential searched the windows, dropping any hop in which the gas reacts, and it alone shows that a path joins up. DFT converged those of its tops that could be the highest, and their rivals, and then relaxed to both sides of the highest. A ring is a loop of the film's bonds at that top. The gas is followed in straight lines from the top to the minima on both sides, and may cross the smallest ring well before or after the top, which counts only if that ring is still whole. A larger ring is also named if one was found around the gas at the top. A top's lowest vibration is taken for the one along the path, and is left out. The gas's vibrations are harmonic, with the film held. One whose force constant is negative or under 0.05 eV/Å² is listed as soft, and is raised to that wherever it's used. The film's strain energy is that of its atoms as they stand, with the gas taken away, minus the relaxed film's. Two of the film's atoms count as bonded up to 0.33 Å beyond their covalent radii's sum, but not a metal to a metal, Si or Ge, nor two cations that only share an edge. A bond is listed as broken or made only if their distance also changes by more than 0.5 Å.", "cells_with_a_value": 5, "doubts": ["Some of these results are doubtful; see the notes after them."], "median_barrier_to_permeation_eV": {"r²SCAN+rVV10": 1.47, "rev-vdW-DF2": 1.38, "PBE0-D3(BJ)": 1.42, "r²SCAN": 1.73}, "methods_with_dispersion_agree_on_that": {"on_the_sign": true, "spread_eV": 0.09, "as_a_percent_of_r²SCAN+rVV10's": 6}, "median_barrier_to_diffusion_eV": {"r²SCAN+rVV10": 1.45, "rev-vdW-DF2": 1.37, "PBE0-D3(BJ)": 1.61, "r²SCAN": 1.44}, "r²SCAN+rVV10's_medians_with_the_gas's_zero-point_energy_eV": {"permeation": 1.51, "diffusion": 1.46}, "rough_permeability": {"about": "By transition-state theory at each cell's highest top alone: (kT/h) × (q_top/q_gas) × exp(−E/kT) × L²/(3V) ÷ RT. E is the barrier to permeation with no zero-point energy, L the path's repeat and V the cell's volume. q_top is the partition function of the gas's vibrations there, less the lowest, and q_gas the free ideal gas's in a unit volume, both from the bottoms of their wells. Every method takes r²SCAN+rVV10's vibrations. For a dilute gas, the flux through a film is this times the difference in pressure, divided by the thickness. It leaves out other paths and tops, tunnelling, the film's own motion and any change in the film on heating. It's therefore uncertain by a power of ten at best, and by many where the barrier is high, the film is cold or the cells differ.", "median_log10_of_mol_per_m_s_Pa": {"25 °C": {"r²SCAN+rVV10": -40.8, "rev-vdW-DF2": -39.3, "PBE0-D3(BJ)": -39.8, "r²SCAN": -45.2}, "200 °C": {"r²SCAN+rVV10": -31.3, "rev-vdW-DF2": -30.3, "PBE0-D3(BJ)": -30.7, "r²SCAN": -34.0}, "400 °C": {"r²SCAN+rVV10": -26.4, "rev-vdW-DF2": -25.7, "PBE0-D3(BJ)": -26.0, "r²SCAN": -28.3}}, "r²SCAN+rVV10's_in_each_cell": {"25 °C": [-31.7, -46.2, -40.8, -47.4, -38.3], "200 °C": [-25.6, -34.8, -31.3, -35.5, -29.6], "400 °C": [-22.4, -28.9, -26.4, -29.4, -25.1]}}, "by_cell": {"cell 1": {"search": "The potential tried 71 windows and relaxed 14 hops among 48 sites, in 22,387 force calls. The path repeats after 14.2 Å. DFT was run at 1 of its 4 tops, and at 0 of rival paths.", "highest_top": {"energy_above_the_free_gas_eV": {"r²SCAN+rVV10": 0.92, "rev-vdW-DF2": 0.9, "PBE0-D3(BJ)": 0.93, "r²SCAN": 1.19}, "r²SCAN+rVV10": {"it_is": "a converged saddle", "zero-point_energy_above_the_free_gas's_eV": 0.04, "gas's_wavenumbers_per_cm": [170, 200, 210, 250, 2360], "gas's_bonds_Å": [1.121], "nearest_contacts_Å": "N···Se 2.79, N···Ge 2.87, N···Se 2.96, N···Ge 3.05, N···Ge 3.06, N···Ge 3.07", "gas's_Bader_charge": -0.17, "from_its_centre_to_the_untouched_film's_nearest_atom_Å": 2.32, "film's_largest_move_Å": "Se 0.64", "film's_strain_energy_eV": 0.41, "film's_bonds_changed": "none", "gas's_atoms_from_its_centre_Å": "N 0.05 0.21 -0.52; N -0.05 -0.21 0.52", "film's_atoms_within_4_Å_of_that_centre": "Se -0.67 2.82 0.16; Ge 2.56 -1.35 0.90; Ge -1.55 -2.66 -0.54; Ge 2.52 1.11 1.47; Se -2.27 -0.91 -1.96; Ge 0.89 -3.11 0.20; Se 1.24 -1.58 -2.86; Ge -3.24 1.31 0.79; Se -2.65 -1.96 1.51; Ge 0.76 2.95 2.19"}}, "barrier_to_diffusion_eV": {"r²SCAN+rVV10": 1.18, "rev-vdW-DF2": 1.13, "PBE0-D3(BJ)": 1.21, "r²SCAN": 1.2}, "the_step_across_that_top_in_r²SCAN+rVV10": {"gas's_move_Å": 9.2, "film's_largest_move_Å": 0.3, "smallest_ring_found_that_the_gas_passes_through": "Ge₁₀Se₅", "larger_ring_found_around_the_gas_at_the_top": "Ge₁₀Se₆", "top_above_the_minima_on_its_two_sides,_at_the_relaxations'_settings_eV": [0.66, 1.18]}}, "cell 2": {"search": "The potential tried 75 windows and relaxed 109 hops among 96 sites, in 75,305 force calls. The path repeats after 13.9 Å. DFT was run at 8 of its 12 tops, and at 8 of rival paths.", "highest_top": {"energy_above_the_free_gas_eV": {"r²SCAN+rVV10": 1.79, "rev-vdW-DF2": 1.71, "PBE0-D3(BJ)": 1.86, "r²SCAN": 2.06}, "r²SCAN+rVV10": {"it_is": "the highest of a few structures that were relaxed across the path, as no saddle converged near the proposed one", "zero-point_energy_above_the_free_gas's_eV": 0.04, "gas's_wavenumbers_per_cm": [160, 200, 200, 290, 2290], "gas's_bonds_Å": [1.126], "nearest_contacts_Å": "N···Ge 2.50, N···Se 2.76, N···Ge 2.88, N···Se 3.00, N···Se 3.02, N···Se 3.16", "gas's_Bader_charge": -0.22, "from_its_centre_to_the_untouched_film's_nearest_atom_Å": 2.09, "film's_largest_move_Å": "Se 0.73", "film's_strain_energy_eV": 0.96, "film's_bonds_changed": "none", "gas's_atoms_from_its_centre_Å": "N 0.11 0.48 0.27; N -0.11 -0.48 -0.27", "film's_atoms_within_4_Å_of_that_centre": "Ge 2.06 -0.10 1.73; Se -2.79 -0.63 0.41; Se 1.05 1.19 -2.49; Se 1.44 -2.50 1.35; Ge -0.75 -0.44 -3.08; Ge -2.10 2.51 -1.07; Se -1.50 2.05 2.48; Ge 0.04 -1.99 3.21; Ge -2.26 -2.07 2.23"}}, "barrier_to_diffusion_eV": {"r²SCAN+rVV10": 1.5, "rev-vdW-DF2": 1.37, "PBE0-D3(BJ)": 1.61, "r²SCAN": 1.5}, "the_step_across_that_top_in_r²SCAN+rVV10": {"gas's_move_Å": 5.7, "film's_largest_move_Å": 1.6, "smallest_ring_found_that_the_gas_passes_through": "Ge₉Se₆", "top_above_the_minima_on_its_two_sides,_at_the_relaxations'_settings_eV": [0.63, 0.94]}}, "cell 3": {"search": "The potential tried 78 windows and relaxed 85 hops among 54 sites, in 71,004 force calls. The path repeats after 14.3 Å. DFT was run at 3 of its 11 tops, and at 8 of rival paths. It found a dip beside the highest, and so searched on beyond that.", "highest_top": {"energy_above_the_free_gas_eV": {"r²SCAN+rVV10": 1.47, "rev-vdW-DF2": 1.38, "PBE0-D3(BJ)": 1.42, "r²SCAN": 1.73}, "r²SCAN+rVV10": {"it_is": "the highest of a few structures that were relaxed across the path, as no saddle converged near the proposed one", "zero-point_energy_above_the_free_gas's_eV": 0.04, "gas's_wavenumbers_per_cm": [160, 170, 210, 230, 2390], "gas's_bonds_Å": [1.119], "nearest_contacts_Å": "N···Se 2.78, N···Se 2.80, N···Se 2.82, N···Ge 3.10, N···Se 3.21, N···Ge 3.25", "gas's_Bader_charge": -0.15, "from_its_centre_to_the_untouched_film's_nearest_atom_Å": 2.01, "film's_largest_move_Å": "Se 0.99", "film's_strain_energy_eV": 0.85, "film's_bonds_changed": "none", "gas's_atoms_from_its_centre_Å": "N 0.27 0.42 0.25; N -0.27 -0.42 -0.25", "film's_atoms_within_4_Å_of_that_centre": "Se 1.46 -1.20 2.21; Se 0.39 0.06 -2.91; Se -1.78 2.30 0.67; Ge -3.33 0.25 0.63; Ge -2.12 -0.64 -2.72; Ge 2.29 -2.71 0.33; Se 3.42 1.26 -0.36; Se -1.48 -3.38 0.12; Ge 0.40 2.54 -2.76; Ge -1.79 3.05 -1.60; Se -2.57 -0.69 2.84; Ge 3.66 -1.01 -1.05"}}, "barrier_to_diffusion_eV": {"r²SCAN+rVV10": 1.67, "rev-vdW-DF2": 1.59, "PBE0-D3(BJ)": 1.65, "r²SCAN": 1.69}, "the_step_across_that_top_in_r²SCAN+rVV10": {"gas's_move_Å": 3.9, "film's_largest_move_Å": 1.1, "smallest_ring_found_that_the_gas_passes_through": "Ge₈Se₅", "top_above_the_minima_on_its_two_sides,_at_the_relaxations'_settings_eV": [1.2, 0.0]}}, "cell 4": {"search": "The potential tried 88 windows and relaxed 102 hops among 103 sites, in 75,774 force calls. The path repeats after 13.7 Å. DFT was run at 1 of its 10 tops, and at 11 of rival paths.", "highest_top": {"energy_above_the_free_gas_eV": {"r²SCAN+rVV10": 1.86, "rev-vdW-DF2": 1.97, "PBE0-D3(BJ)": 1.92, "r²SCAN": 2.11}, "r²SCAN+rVV10": {"it_is": "a converged saddle", "zero-point_energy_above_the_free_gas's_eV": 0.04, "gas's_wavenumbers_per_cm": [150, 180, 240, 270, 2350], "gas's_bonds_Å": [1.121], "nearest_contacts_Å": "N···Ge 2.74, N···Ge 2.82, N···Se 2.84, N···Ge 2.90, N···Se 2.92, N···Se 2.95", "gas's_Bader_charge": -0.2, "from_its_centre_to_the_untouched_film's_nearest_atom_Å": 2.31, "film's_largest_move_Å": "Ge 1.61", "film's_strain_energy_eV": 1.1, "film's_bonds_changed": {"made": {"Ge–Ge": 1}}, "gas's_atoms_from_its_centre_Å": "N 0.47 0.05 -0.30; N -0.47 -0.05 0.30", "film's_atoms_within_4_Å_of_that_centre": "Se -0.46 2.85 0.01; Se -0.41 -2.27 -1.88; Se 0.57 0.07 2.93; Ge 1.62 -2.51 -0.10; Ge 0.47 -0.21 -3.03; Ge -2.61 -1.83 -0.54; Ge 2.08 2.65 0.19; Se -3.10 0.49 -1.51; Ge -0.49 2.44 2.63"}}, "barrier_to_diffusion_eV": {"r²SCAN+rVV10": 1.45, "rev-vdW-DF2": 1.42, "PBE0-D3(BJ)": 1.73, "r²SCAN": 1.44}, "the_step_across_that_top_in_r²SCAN+rVV10": {"gas's_move_Å": 4.3, "film's_largest_move_Å": 0.8, "smallest_ring_found_that_the_gas_passes_through": "Ge₈Se₇", "top_above_the_minima_on_its_two_sides,_at_the_relaxations'_settings_eV": [0.54, 1.12]}}, "cell 5": {"search": "The potential tried 91 windows and relaxed 28 hops among 60 sites, in 36,903 force calls. The path repeats after 14.3 Å. DFT was run at 3 of its 5 tops, and at 0 of rival paths.", "highest_top": {"energy_above_the_free_gas_eV": {"r²SCAN+rVV10": 1.34, "rev-vdW-DF2": 1.29, "PBE0-D3(BJ)": 1.31, "r²SCAN": 1.61}, "r²SCAN+rVV10": {"it_is": "the highest of a few structures that were relaxed across the path, as no saddle converged near the proposed one", "zero-point_energy_above_the_free_gas's_eV": 0.04, "gas's_wavenumbers_per_cm": [100, 120, 200, 240, 2450], "gas's_bonds_Å": [1.115], "nearest_contacts_Å": "N···Se 2.88, N···Se 2.93, N···Se 3.21, N···Se 3.31, N···Ge 3.34, N···Se 3.45", "gas's_Bader_charge": -0.1, "from_its_centre_to_the_untouched_film's_nearest_atom_Å": 1.8, "film's_largest_move_Å": "Se 1.38", "film's_strain_energy_eV": 1.02, "film's_bonds_changed": "none", "gas's_atoms_from_its_centre_Å": "N -0.53 -0.15 0.06; N 0.53 0.15 -0.06", "film's_atoms_within_4_Å_of_that_centre": "Se 0.76 0.80 2.73; Se -0.59 -1.21 -2.67; Se -1.98 2.45 -1.13; Ge 0.26 -3.16 -1.60; Se 2.49 -2.30 -1.08; Ge 2.89 -1.65 1.46; Se 1.32 1.14 -3.27; Ge 1.01 -1.64 3.19; Ge -2.56 -2.28 1.90"}}, "barrier_to_diffusion_eV": {"r²SCAN+rVV10": 1.12, "rev-vdW-DF2": 1.05, "PBE0-D3(BJ)": 1.08, "r²SCAN": 1.11}, "the_step_across_that_top_in_r²SCAN+rVV10": {"gas's_move_Å": 4.6, "film's_largest_move_Å": 0.8, "smallest_ring_found_that_the_gas_passes_through": "Ge₉Se₅", "larger_ring_found_around_the_gas_at_the_top": "Ge₁₁Se₅", "top_above_the_minima_on_its_two_sides,_at_the_relaxations'_settings_eV": [0.43, 1.13]}}}, "notes_on_the_results": {"doubts": ["The search in cell 2 stopped at its limit, so a lower path is more likely to have been missed there.", "In r²SCAN+rVV10 the gas stops in a dip beside cell 3's highest top, and the top beyond that dip wasn't found, so the value is only a lower bound for that path.", "The search in cell 3 stopped at its limit, so a lower path is more likely to have been missed there.", "The search in cell 4 stopped at its limit, so a lower path is more likely to have been missed there."]}, "run_times": ["r²SCAN+rVV10 relaxation and vibrations of the free gas, in VASP (2 atoms): 443 s on 16 vCPUs (Intel Xeon).", "single points in r²SCAN+rVV10, then rev-vdW-DF2, then r²SCAN, then PBE0-D3(BJ), in VASP, 16 runs (2 to 106 atoms): 156 to 11,564 s each on 16 vCPUs (AMD EPYC, Intel Xeon).", "r²SCAN+rVV10 relaxation of the film alone, in VASP, 13 runs (104 atoms): 705 to 6,101 s each on 16 vCPUs (AMD EPYC, Intel Xeon).", "the search for sites and paths with the learned potential PET-MAD-S 1.6, 5 runs (106 atoms): 2,855 to 7,646 s each on 16 vCPUs (AMD EPYC, Intel Xeon).", "r²SCAN+rVV10 relaxation of the gas at a site, in VASP, 13 runs (106 atoms): 839 to 4,412 s each on 16 vCPUs (AMD EPYC, Intel Xeon).", "r²SCAN+rVV10 search for the saddle at a top, in VASP, 45 runs (106 atoms): 1,793 to 15,697 s each on 16 vCPUs (AMD EPYC, Intel Xeon).", "r²SCAN+rVV10 relaxations from both sides of the highest top, in VASP, 7 runs (106 atoms): 5,216 to 11,841 s each on 16 vCPUs (AMD EPYC, Intel Xeon).", "single points in r²SCAN+rVV10, in VASP, 10 runs (104 atoms): 998 to 2,185 s each on 16 vCPUs (AMD EPYC, Intel Xeon).", "r²SCAN+rVV10 vibrations of the gas in the held film, in VASP, 10 runs (106 atoms): 2,763 to 5,334 s each on 16 vCPUs (AMD EPYC, Intel Xeon)."]}